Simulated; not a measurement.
{"formula": "Ba3ZnPtO6", "space_group": "R-3c", "property": "point defect", "of": {"defect": "Li on Zn's site"}, "method": {"name": "r²SCAN supercell at one k-point, searched from several starting structures in PBEsol, relaxed in VASP, given its energies by single points in our DFT code, corrected for its size, and set against HSE06's band edges", "program": "VASP 6.6.1 for the supercells' structures, with our DFT code for their energies, our DFT code for the band edges and the permittivity, and pydefect 0.10.1 for the correction", "known_error": "Twenty-four acceptors' levels were 0.26 eV from measured ones on average, and mostly too deep; formation energies were 0.5 eV off for Schottky and Frenkel pairs, nearly all in halides, and a like calculation of neutral oxygen vacancies was 0.8 eV off. All those tests but the oxygen vacancies' had VASP's energies for the supercells, and not our DFT code's. The cells weren't relaxed again in our DFT code, which would usually change the energies only slightly."}, "notes": ["Charges from +1 to −1 were calculated, in a supercell of 66 atoms whose images lie 10.1 Å apart. There, at one mean-value k-point, away from Γ, VASP relaxed nine defect structures with PBEsol, and then, with r²SCAN, the best at each charge that the defect held. A relaxation stops, often at its first step in the second functional, once it is predicted to gain under 4 meV more in the first or 8 meV in the second, and that gain is counted. One that runs out of steps may have up to 50 meV left. The size correction (after Kumagai and Oba) uses a static permittivity of 15.1 to 15.2 by axis.", "This method has missed carriers that trap themselves on low-spin Co in its oxides, so it may miss one on Pt here, and a level near a band edge may in truth be deeper.", "The remaining notes are on the crystal's structure and ground state.", "In our tests on compounds of Rh, Ir, Pd, Pt or Au with oxygen or a halogen, the gap in r²SCAN was typically 30 to 50% narrower than HSE06's, which may itself be too wide.", "With spin–orbit coupling a gap in r²SCAN is usually too narrow, so it needn't be nearer the real one than the gap without."], "caution": "Some of these results are doubtful; see the notes after them.", "values": {"host_band_gap_eV": 4.31, "stable_charges": null, "transition_levels": [{"charges": "0/-1", "above_valence_band_eV": 1.01, "below_conduction_band_eV": 3.3}], "formation_energy_with_fermi_level_at_valence_band_top_eV": {"0": 0.03, "-1": 1.04}, "formation_energy_with_fermi_level_in_mid_gap_eV": -1.11, "growth_for_these_energies": {"favours_the_defect": "most", "chemical_potentials_from_elements_at_0_K_eV": {"Li": -2.42, "Zn": -2.46}, "in_equilibrium_with": ["solid LiBa₃PtO₆ (structure by analogy)"]}, "unpaired_electrons": {"0": 1, "-1": 0}}, "structure": {"cell": {"a": 10.118, "c": 11.49}, "sites": [["Ba", "18e", 0.3621, 0, 0.25], ["Zn", "6a", 0, 0, 0.25], ["Pt", "6b", 0, 0, 0], ["O", "36f", 0.0161, 0.1619, 0.3856]], "relaxed_in": "r²SCAN", "starting_structure": "a guess, made by putting other elements into another crystal's structure, and relaxing or resizing it with learned potentials"}, "ground_state": {"method": "r²SCAN", "program": "our DFT code", "energy_above_hull_meV_per_atom": 0, "magnetic_order": "none"}, "notes_on_the_results": {"notes": ["Aligned by the mean electrostatic potential, HSE06's valence-band top lies 0.87 eV below r²SCAN's, and its conduction-band bottom 0.49 eV above r²SCAN's, whose gap is 2.94 eV with the supercell's settings. These values leave out spin–orbit coupling, which narrows the ground state's gap by 0.10 eV. Unless it is said below, a deep level stays put while those edges move, so its depth changes by that edge's shift.", "The formation energies and levels are from single points in our DFT code with r²SCAN, at the same k-point, on the structures that VASP relaxed: the perfect cell's and the defect's at charges of +1, 0 and −1, and also as the trapped hole distorts it. The elements' energies are our DFT code's too, as the chemical potentials are. The structures, the spins, the orbitals that decide which states count and the relaxation that follows a capture are VASP's. So are r²SCAN's own gap and band edges above.", "At a charge of −1, it has 6 O at 2.23 to 2.36 Å, where Zn had 6 O at 2.21 Å. At a charge of 0, with one unpaired electron and 39% of the atoms' spin on two Pt and one O, it has 6 O at 2.22 to 2.38 Å, where Zn had 6 O at 2.21 Å.", "The following capture's numbers are only for information, and aren't settled, since its level may in truth be shallow. At a charge of 0 the defect can capture an electron from the conduction-band bottom, which frees 3.30 eV. The atoms then move, by 1.2 amu^½ Å in mass-weighted distance, and give 0.32 eV to phonons, so the emission peaks at 2.98 eV. Of that relaxation, 0.23 eV is the correction for the cell's size, mostly for the ions' polarisation beyond it. The motion and its forces are only those within the cell. By the forces that set off that motion, the phonons' mean energy is 59 meV, and so the Huang–Rhys factor is 5.4. That makes the band 0.32 eV wide at half its height in the cold, and 0.36 eV at 300 K. The two states' parabolas cross 7.0 eV up, which is the classical barrier to capture without light. Any error in HSE06's gap passes into these energies.", "With the Fermi level at the valence-band top, the formation energy is 1.13 eV at a charge of +1. By these runs that charge is never stable, and in a larger cell the defect may not keep it.", "O₂ is taken as no richer than at 1000 K and 1 bar, and all else is at 0 K. With the Fermi level less than 3.27 eV below the conduction-band bottom its energy is below zero, so it would form until it had pushed the Fermi level back.", "The depth of the level (0/−1) is nearly all the valence-band top's move to HSE06's and the size correction, so it may in truth be shallow. Only the nearest neighbours are listed, so longer bonds may be left out. In such a compound of Pt, HSE06's gap may be too wide as well as too narrow, and the levels' depths err with it. The edges' error also passes into the formation energies of charged states, and of those with a shallow or localised carrier.", "With two or more holes, this defect may have a lower structure than the search found, since two O atoms can then bond, and not every pair was tried. So the values that this is likeliest to change aren't given, and the others are for the structures that were found."]}, "run_times": {"this_property": ["Our DFT code, r²SCAN single point (22 atoms, 32 k-points): 15 s on 4 vCPUs (Intel Xeon).", "Our DFT code, HSE06 single point with band energies (22 atoms, 3×3×3 k-mesh, bands at 1 k-point): 57 s on 16 vCPUs (Intel Xeon).", "Our DFT code, r²SCAN single point with band energies (22 atoms, 54 k-points, bands at 4 k-points): 23 s on 4 vCPUs (Intel Xeon).", "Our DFT code, r²SCAN DFPT Γ-point phonons, permittivity and Born charges with their ground state (22 atoms, 32 k-points, further k-points of its own for the field's response): 36 s on 16 vCPUs (AMD EPYC).", "pydefect, finite-size charge corrections, 15 runs: 1 to 4 s each on 4 vCPUs (AMD EPYC), summing to 41 s.", "Our DFT code, r²SCAN single point, 5 runs (66 atoms, 1 k-point): from 24 s (charged cell) to 52 s (spin-polarised) on 4 vCPUs (Intel Xeon), summing to 2.6 min.", "Our DFT code, r²SCAN single point with band energies (22 atoms, 54 k-points, bands at 13 k-points): 20 s on 4 vCPUs (Intel Xeon).", "Its runs, timed or not, include those on the perfect crystal, and any on an element, but not those behind its hull of competing phases."]}}